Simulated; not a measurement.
{"formula": "CaZr2TeO8", "space_group": "Cmmm", "property": "Bader charges", "method": {"name": "r²SCAN, with Bader's analysis of the density", "program": "our DFT code", "known_error": "In our tests on over 100 crystals, our DFT code's and VASP's mean charges of an element differed by 0.01 e in the median, and by about 0.3 e at most, in perchlorates, where our DFT code's match a calculation with all the electrons."}, "notes": ["A Bader charge is not an oxidation state: in a salt it's usually smaller, and in an alloy it also counts how the atoms share the space.", "Our own script averages the atoms' charges, and gives any maximum of the density on a bond between two like atoms of a non-metal or metalloid to those atoms.", "The values leave out spin–orbit coupling.", "The remaining notes are on the crystal's structure and ground state.", "The gap in r²SCAN is typically 20 to 30% too narrow, by our tests."], "structure": {"cell": {"a": 6.759, "b": 6.889, "c": 6.605}, "sites": [["Ca", "2a", 0, 0, 0], ["Zr", "4l", 0, 0.5, 0.2442], ["Te", "2d", 0, 0, 0.5], ["O", "4i", 0, 0.3204, 0], ["O", "4j", 0, 0.285, 0.5], ["O", "8o", 0.195, 0, 0.2894]], "relaxed_in": "r²SCAN", "starting_structure": "a calculated one from the Alexandria database"}, "values": {"mean_charges_e": {"Ca": 1.61, "Zr": 2.69, "Te": 3.5, "O": -1.31}, "mean_basin_volumes_Å3": {"Ca": 11.2, "Zr": 10.5, "Te": 8.4, "O": 14.2}}, "ground_state": {"method": "r²SCAN", "program": "our DFT code", "energy_above_hull_meV_per_atom": 63, "magnetic_order": "none"}, "run_times": {"this_property": ["Our DFT code, r²SCAN single point with Bader charges (12 atoms, 256 k-points): 19 s on 4 vCPUs (AMD EPYC)."]}}